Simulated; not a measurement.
{"formula": "BaLaCuS3", "space_group": "Pnma", "property": "relaxed structure and formation energy", "method": {"name": "r²SCAN", "program": "dft", "known_error": "On compounds other than oxides and halides in our tests, it missed measured formation enthalpies by 0.06 eV per atom and volumes by 1.6% on average. Its competing phases and elements may have used any of our builds. Put on one zero, their energies agreed within 0.13 meV per atom in nine of ten, but about one magnetic run in fifty ended in another state."}, "notes": ["A learned potential took the relaxation's first steps, and DFT finished it. No distortion of lower symmetry was looked for, except any that an order of spins or orbitals brings, so the crystal may be unstable against one.", "The hull is built from a list of measured and predicted phases of these elements, in the same method. Most of those were relaxed by a learned potential and then loosely by DFT, which in a few left the potential's cell as it was.", "In our tests the cohesive energies of 22 transition metals missed by 0.4 eV per atom on average, and a compound carries its elements' errors in proportion.", "A label such as S1 counts that element's sites, in the structure's order.", "A crystal with this formula and space group has been made, but this one began from another, predicted structure, and needn't have the same arrangement of atoms.", "The formation energy is relative to bcc Ba, double hcp La, fcc Cu and orthorhombic S₈.", "r²SCAN puts Cu's and Ag's filled d levels too high, so such a compound's gap is typically 0.6 to 1.1 eV too narrow, and can close."], "structure": {"cell": {"a": 9.167, "b": 4.178, "c": 15.4}, "sites": [["Ba", "4c", 0.0727, 0.25, 0.1984], ["La", "4c", 0.3016, 0.25, 0.9535], ["Cu", "4c", 0.1349, 0.25, 0.6336], ["S", "4c", 0.192, 0.25, 0.7807], ["S", "4c", 0.3426, 0.25, 0.546], ["S", "4c", 0.492, 0.25, 0.1041]], "relaxed_in": "r²SCAN", "before_relaxation": {"source": "a calculated one from the Open Quantum Materials Database", "space_group": "Pnma", "cell": {"a": 9.128, "b": 4.19, "c": 15.469}, "sites": [["Ba", "4c", 0.0779, 0.25, 0.2008], ["La", "4c", 0.2982, 0.25, 0.9548], ["Cu", "4c", 0.1315, 0.25, 0.6335], ["S", "4c", 0.1875, 0.25, 0.7822], ["S", "4c", 0.344, 0.25, 0.5475], ["S", "4c", 0.4955, 0.25, 0.1023]]}}, "values": {"formation_energy_eV_per_atom": -1.969, "energy_above_hull_meV_per_atom": 26, "cohesive_energy_eV_per_atom": 5.09, "band_gap_eV": 1.59, "gap_is_direct": true, "least_direct_gap_eV": 1.59, "density_g_per_cm3": 4.91, "volume_Å3_per_atom": 24.58, "magnetic_order": "none", "dimensions_of_bonding": 3, "is_polar": false, "nearest_neighbours_Å": {"Cu–S": 2.33, "La–S": 2.84, "Ba–S": 3.13}, "neighbours": {"Ba": "7 S at 3.13 to 3.26 Å", "La": "6 S at 2.84 to 2.96 Å and 1 Cu at 3.34 Å [LaS₆ octahedron, angles 82 to 108°]", "Cu": "4 S (2 at 2.33 and 2 at 2.43 Å) and 1 La at 3.34 Å [CuS₄ tetrahedron, angles 106 to 118°]", "S1": "1 Cu at 2.33 Å, 1 La at 2.84 Å and 4 Ba (2 at 3.22 and 2 at 3.26 Å)", "S2": "1 Cu at 2.33 Å, 2 La at 2.85 Å and 2 Ba at 3.24 Å", "S3": "2 Cu at 2.43 Å (118° apart), 3 La (1 at 2.90 and 2 at 2.96 Å) and 1 Ba at 3.13 Å"}, "shortest_distances_of_other_pairs_Å": {"Ba–Cu": 3.54}, "lowest_mixture_of_other_formulas": [{"formula": "LaCuS2", "space_group": "Pnma", "share_of_atoms": 0.667, "formation_energy_eV_per_atom": -1.706, "structure_is_from": "our own calculations"}, {"formula": "BaS", "space_group": "Fm-3m", "share_of_atoms": 0.333, "formation_energy_eV_per_atom": -2.428, "structure_is_from": "the Materials Project"}], "energy_above_that_mixture_meV_per_atom": -23}, "notes_on_the_results": {"notes": ["Through its 7 S, Ba shares faces with 2 Ba, edges with 2 Ba, 3 La and 4 Cu, and corners with 4 Ba and 5 La. Through its 6 S, La shares edges with 3 Ba, 4 La and 3 Cu, and corners with 5 Ba and 3 Cu. Through its 4 S, Cu shares edges with 4 Ba and 3 La, and corners with 3 La and 2 Cu (Cu–S–Cu 118°).", "The crystal lies 26 meV per atom above another structure of this formula, one from the Materials Project in space group Pnma too but with its atoms arranged differently. That structure has a formation energy of −1.996 eV per atom and 23.8 Å³ per atom, and is listed with 24 atoms in its primitive cell. On its own mesh of k-points, that structure's gap is 1.3 eV in r²SCAN.", "No moments survive from a start with parallel spins.", "The band gap is direct, at Γ."]}, "run_times": {"relaxation_and_ground_state": ["The learned potential PET-MAD, first guess at the structure, which DFT may not use (24 atoms): 16 s on 4 vCPUs (Intel Xeon).", "r²SCAN single point (24 atoms, 16 k-points, spin-polarised): 42 s on 4 vCPUs (Intel Xeon).", "r²SCAN single point (24 atoms, 72 k-points): 11 s on 16 vCPUs (AMD EPYC).", "r²SCAN relaxation (24 atoms, 16 k-points, 5 steps): 17 s on 16 vCPUs (Intel Xeon).", "r²SCAN single point with band energies (24 atoms, 16 k-points, bands at 45 k-points): 74 s on 16 vCPUs (Intel Xeon).", "r²SCAN single point with band energies (24 atoms, 16 k-points, bands at 4 k-points): 29 s on 4 vCPUs (Intel Xeon).", "Together these used 33 vCPU-minutes."]}}